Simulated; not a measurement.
{"formula": "CsNaPbCl6", "space_group": "P312", "property": "band gap", "method": {"name": "HSE06, without phonons or spin–orbit coupling, but for the values that name the coupling", "program": "dft", "known_error": "In our tests on 150 semiconductors to which it gave 1 to 4 eV, HSE06 missed the measured gap by 0.3 eV on average, and was up to about 1 eV too narrow in ionic ones."}, "notes": ["The change that spin–orbit coupling makes to the gap is from HSE06 made self-consistent with it."], "values": {"band_gap_eV": 3.09, "gap_type": "indirect, but nearly direct", "valence_top_at": "M", "conduction_bottom_at": "Γ", "least_direct_gap_eV": 3.11, "least_direct_gap_at": "Γ", "band_gap_with_spin_orbit_eV": 3.1, "gap_type_with_spin_orbit": "direct, or nearly so", "least_direct_gap_with_spin_orbit_eV": 3.1}, "structure": {"cell": {"a": 6.918, "c": 7.555}, "sites": [["Cs", "1a", 0, 0, 0], ["Na", "1d", "1/3", "2/3", 0.5], ["Pb", "1f", "2/3", "1/3", 0.5], ["Cl", "6l", 0.3792, 0.0235, 0.6963]], "relaxed_in": "r²SCAN+rVV10", "starting_structure": "a calculated one from the Alexandria database"}, "ground_state": {"method": "r²SCAN+rVV10", "program": "dft", "energy_above_hull_meV_per_atom": 69, "band_gap_eV": 2.22, "band_gap_with_spin_orbit_eV": 2.23, "magnetic_order": "none"}, "run_times": {"this_property": ["HSE06 single point with band energies, 2 runs (9 atoms): 9 s (3×3×3 k-mesh, bands at 1 k-point) and 31 s (48 k-points, bands at 3 k-points) on 16 vCPUs (Intel Xeon).", "HSE06+SOC single point with band energies (9 atoms, 3×3×3 k-mesh, bands at 1 k-point): 2.7 min on 16 vCPUs (Intel Xeon).", "Together these used 54 vCPU-minutes."]}}